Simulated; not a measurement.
{"formula": "W5NiIr6", "space_group": "Immm", "property": "Mössbauer parameters", "of": {"nucleus": "193Ir"}, "method": {"name": "r²SCAN", "program": "dft", "known_error": "These runs use's own PAW data, which differ from the ground state's."}, "notes": ["Spin–orbit coupling is left out, which can move the gradients at and beside W and Ir. In our tests it moved some heavy elements' by next to nothing, and Bi's in Bi₂Se₃ by over half."], "values": {"sites": {"Ir1": {"isomer_shift_mm_per_s": 0.73, "quadrupole_splitting_mm_per_s": -0.38, "Vzz_1e21_V_per_m2": -2.37, "asymmetry": 0.55, "Vzz_axis": "along c"}, "Ir2": {"isomer_shift_mm_per_s": 0.79, "quadrupole_splitting_mm_per_s": 0.64, "Vzz_1e21_V_per_m2": 3.99, "asymmetry": 0.53, "Vzz_axis": "along its bonds to Ni and W"}}, "mean_isomer_shift_mm_per_s": 0.77}, "structure": {"cell": {"a": 3.894, "b": 7.688, "c": 11.645}, "sites": [["W", "2a", 0, 0, 0], ["W", "4i", 0, 0, 0.3341], ["W", "4j", 0.5, 0, 0.1665], ["Ni", "2d", 0.5, 0, 0.5], ["Ir", "4h", 0, 0.2452, 0.5], ["Ir", "8l", 0, 0.2506, 0.1668]], "relaxed_in": "r²SCAN", "starting_structure": "a calculated one from the Alexandria database"}, "ground_state": {"method": "r²SCAN", "program": "dft", "energy_above_hull_meV_per_atom": 71, "magnetic_order": "none"}, "notes_on_the_results": {"notes": ["The parameters are for atoms at rest. Velocities are for the γ ray of 73 keV. The splitting has the sign of eQVzz, for the ground level's tabulated quadrupole moment Q of +751 mb (Stone, IAEA, INDC(NDS)-0833, 2021). A site's number counts its element's sites in the structure's order.", "By Löwdin's projections in the DFT code, Ir1's d orbitals hold 7.91 electrons, and dxy + dx²−y² − (dxz + dyz)/2 − dz² is +0.02, with z along the axis of Vzz; Ir2's d orbitals hold 7.89 electrons, and dxy + dx²−y² − (dxz + dyz)/2 − dz² is −0.02, with z along the axis of Vzz. These counts move charge from anions to cations, so they compare only between sites with like neighbours, and to about 0.03 electron. A positive imbalance makes Vzz more positive, but uneven p orbitals, which aren't counted, often outweigh it.", "The isomer shift is against Ir metal, from the density at the nucleus by a straight line that is fitted to the measured shifts of 7 sites. So few sites make the known error itself unsure, and five of them are complex ions, which we calculated in salts of our own choice."]}, "run_times": {"this_property": ["r²SCAN single point with electric field gradients (12 atoms, 1,080 k-points): 2.2 min on 4 vCPUs (Intel Xeon).", "r²SCAN single point with electric field gradients on a coarser k-mesh as a check (12 atoms, 540 k-points): 74 s on 4 vCPUs (Intel Xeon).", "r²SCAN single point (12 atoms, 540 k-points): 24 s on 16 vCPUs (Intel Xeon).", "Together these used 20 vCPU-minutes."]}}